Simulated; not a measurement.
{"formula": "CsBrF6", "space_group": "R-3", "property": "dielectric response", "method": {"name": "r²SCAN perturbation theory, at 0 K", "program": "dft", "known_error": "In our tests against measurements, in r²SCAN, electronic permittivities of main-group and closed-shell compounds were typically 4% too high (65 crystals), and static ones under 20 were 4% off (85, mostly measured at room temperature)."}, "notes": ["The indices and the reflectance, at normal incidence, hold well below the gap and above the vibrations, and the polarisability is by Clausius and Mossotti's relation. A single permittivity is a mean over directions, and the single index and the reflectance follow from the mean electronic permittivity. The principal indices are listed lowest first, and the birefringence is their spread.", "Tensors have x along a and y in the plane of a and b, and a Born tensor is that of the atom at its site's listed position, with a row for each direction of the field.", "The listed frequencies are harmonic, at Γ and transverse, with each degenerate set given once. Stability away from Γ wasn't calculated.", "The remaining notes are on the crystal's structure and ground state.", "The gap of a halide in r²SCAN is typically 25 to 35% too narrow, by our tests."], "structure": {"cell": {"a": 7.886, "c": 8.006}, "sites": [["Cs", "3a", 0, 0, 0], ["Br", "3b", 0, 0, 0.5], ["F", "18f", 0.0521, 0.2139, 0.6377]], "relaxed_in": "r²SCAN", "starting_structure": "a measured one from the Crystallography Open Database"}, "values": {"static_permittivity": 6.41, "electronic_permittivity": 2.37, "ionic_permittivity": 4.04, "refractive_index": 1.54, "principal_refractive_indices": [1.534, 1.534, 1.553], "birefringence": 0.019, "reflectance_below_the_gap": 0.045, "electronic_polarisability_Å3_per_formula_unit": 10.8, "static_permittivity_tensor": [[6.11, 0, 0], [0, 6.11, 0], [0, 0, 7.03]], "electronic_permittivity_tensor": [[2.35, 0, 0], [0, 2.35, 0], [0, 0, 2.41]], "born_charges_e": [{"site": "Cs", "mean": 1.41, "tensor": [[1.39, -0.07, 0], [0.07, 1.39, 0], [0, 0, 1.45]]}, {"site": "Br", "mean": 4.55, "tensor": [[4.39, 0.15, 0], [-0.15, 4.39, 0], [0, 0, 4.87]]}, {"site": "F", "mean": -0.99, "tensor": [[-0.4, 0.29, 0.23], [0.32, -1.52, -0.84], [0.22, -0.85, -1.05]]}], "infrared_active_frequencies_cm-1": [67, 70, 153, 165, 183, 196, 473, 484], "permittivity_that_each_adds": [1.63, 1.07, 0.14, 0.0, 0.01, 0.03, 0.43, 0.73], "other_optical_frequencies_cm-1": [67, 74, 239, 241, 426, 558], "highest_polar_longitudinal_frequency_cm-1": 589}, "measured": ["Measured: highest zone-centre phonon 562 cm⁻¹ (powder, Raman)."], "ground_state": {"method": "r²SCAN", "program": "dft", "energy_above_hull_meV_per_atom": 0, "magnetic_order": "none"}, "notes_on_the_results": {"notes": ["Of the 4.04 that the ions add to the mean permittivity, 1.63 comes from the vibration at 67 cm⁻¹ (kinetic energy 59% Cs, 25% F and 17% Br), 1.07 from that at 70 cm⁻¹ (59% Cs, 26% F and 15% Br) and 0.73 from that at 484 cm⁻¹ (52% F and 48% Br). The polar vibrations' mean frequency, weighted by what each adds and taken over inverse squares, is 82 cm⁻¹.", "The lowest optical vibration's kinetic energy is 59% Cs, 25% F and 17% Br, and the highest one's 100% F.", "The structure's symmetry forbids piezoelectricity."]}, "run_times": {"this_property": ["r²SCAN DFPT Γ-point phonons, permittivity and Born charges with their ground state (8 atoms, 81 k-points, further k-points of its own for the field's response): 15 s on 16 vCPUs (AMD EPYC)."]}}